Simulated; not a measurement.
{"formula": "MgZr(BO3)2", "space_group": "R-3", "property": "electronic permittivity and Born charges", "method": {"name": "HSE06 perturbation theory, with the ions held, on the structure from r²SCAN", "program": "dft", "known_error": "In our tests of HSE06 on 19 crystals without moments, the electronic permittivity was typically 2% from the measured one, and at worst 35% too low."}, "notes": ["The indices and the reflectance, at normal incidence, hold well below the gap and above the vibrations, and the polarisability is by Clausius and Mossotti's relation. A single permittivity is a mean over directions, and the single index and the reflectance follow from the mean electronic permittivity. The principal indices are listed lowest first, and the birefringence is their spread.", "Tensors have x along a and y in the plane of a and b, and a Born tensor is that of the atom at its site's listed position, with a row for each direction of the field.", "The structure's stability wasn't tested in HSE06.", "The remaining notes are on the crystal's structure and ground state.", "The gap in r²SCAN is typically 20 to 30% too narrow, by our tests."], "structure": {"cell": {"a": 4.753, "c": 15.169}, "sites": [["Mg", "3a", 0, 0, 0], ["Zr", "3b", 0, 0, 0.5], ["B", "6c", 0, 0, 0.2515], ["O", "18f", 0.0021, 0.2908, 0.2502]], "relaxed_in": "r²SCAN", "starting_structure": "a calculated one, made by putting other elements into a structure from the Materials Project or the Crystallography Open Database and relaxing it with the learned potential PET-OMat"}, "values": {"electronic_permittivity": 3.26, "refractive_index": 1.81, "principal_refractive_indices": [1.728, 1.843, 1.843], "birefringence": 0.115, "reflectance_below_the_gap": 0.082, "electronic_polarisability_Å3_per_formula_unit": 10.1, "electronic_permittivity_tensor": [[3.4, 0, 0], [0, 3.4, 0], [0, 0, 2.98]], "born_charges_e": [{"site": "Mg", "mean": 2.34, "tensor": [[2.23, -0.07, 0], [0.07, 2.23, 0], [0, 0, 2.56]]}, {"site": "Zr", "mean": 5.11, "tensor": [[5.35, -0.5, 0], [0.5, 5.35, 0], [0, 0, 4.64]]}, {"site": "B", "mean": 2.34, "tensor": [[3.02, 0.46, 0], [-0.46, 3.02, 0], [0, 0, 0.98]]}, {"site": "O", "mean": -2.02, "tensor": [[-1.67, 0.1, 0.26], [0.22, -2.87, 0.6], [0.28, 0.44, -1.53]]}]}, "ground_state": {"method": "r²SCAN", "program": "dft", "energy_above_hull_meV_per_atom": 16, "magnetic_order": "none"}, "run_times": {"this_property": ["HSE06 single point (10 atoms, 25 k-points): 6 s on 16 vCPUs (AMD EPYC).", "HSE06 DFPT permittivity and Born charges with their ground state (10 atoms, 25 k-points, further k-points of its own for the field's response): 20 s on 16 vCPUs (AMD EPYC).", "Together these used 6.9 vCPU-minutes."]}}